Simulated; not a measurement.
{"formula": "Cu2MnSnTe4", "space_group": "I-42m", "property": "Mössbauer parameters", "of": {"nucleus": "119Sn"}, "method": {"name": "r²SCAN+rVV10", "program": "dft", "known_error": "In our tests its isomer shifts missed 27 measured ones by 0.12 mm/s on average, and its splittings were typically a quarter off, and too large for tin(II)."}, "notes": ["The parameters are for atoms at rest. Velocities are for the γ ray of 23.87 keV. The splitting has the sign of eQVzz, for the excited level's tabulated quadrupole moment Q of −132 mb (Stone, IAEA, INDC(NDS)-0833, 2021).", "The hyperfine field rests on the calculated magnetic order, leaves out its orbital and dipolar parts, and isn't given as a value. At Sb in Pd₂MnSb it was 15% too large (Phys. Rev. C 13, OSTI 7362589).", "The isomer shift is against CaSnO₃ or SnO₂, from the density at the nucleus by a straight line that is fitted to the measured shifts of 27 sites. How well it ranks similar crystals hasn't been tested.", "Spin–orbit coupling is left out, which can move the gradients at and beside Sn and Te. In our tests it moved some heavy elements' by next to nothing, and Bi's in Bi₂Se₃ by over half.", "The gradients are those of the magnetic state, whose order, uneven filling of the orbitals or slight distortion can give a site a gradient or an asymmetry that the structure's symmetry forbids.", "The remaining notes are on the crystal's structure and ground state.", "The ground state's band edges weren't searched for again with spin–orbit coupling, so its gap with that may be too wide. The ground state's two gaps alone don't show whether spin–orbit coupling has inverted the bands.", "r²SCAN+rVV10 can choose the wrong magnetic order, or give one to a crystal that really has none."], "caution": "The crystal's structure or ground state is in some doubt; see the notes after the results.", "structure": {"cell": {"a": 6.143, "c": 12.247}, "sites": [["Cu", "4d", 0, 0.5, 0.25], ["Mn", "2a", 0, 0, 0], ["Sn", "2b", 0, 0, 0.5], ["Te", "8i", 0.2443, 0.2443, 0.1387]], "relaxed_in": "r²SCAN+rVV10", "starting_structure": "a calculated one from the Materials Project"}, "values": {"sites": {"Sn": {"isomer_shift_mm_per_s": 2.1, "quadrupole_splitting_mm_per_s": 0.04, "Vzz_1e21_V_per_m2": -0.47, "asymmetry": 0.35, "Vzz_axis": "along c", "contact_hyperfine_field_T": null}}}, "ground_state": {"method": "r²SCAN+rVV10", "program": "dft", "energy_above_hull_meV_per_atom": 23, "magnetic_order": "antiferromagnetic"}, "notes_on_the_results": {"notes": ["At Sn the calculation gives a contact hyperfine field of zero.", "By Löwdin's projections, Sn's valence shell holds 1.45 s and 2.24 p electrons, of which the p orbital along the axis of Vzz holds 0.74 electrons, and the two across it 0.75 each on average. These counts move charge from anions to cations, so they compare only between sites with like neighbours, and to about 0.03 electron. In our tests an imbalance of under 0.2 electron followed the gradient poorly. In a few test crystals an s electron was worth about +3.6 mm/s of shift, and a p electron −0.4.", "The remaining notes are on the crystal's structure and ground state.", "Calculated moments can open a gap as narrow as this crystal's in one that is really a metal, as r²SCAN's do in TaSe₂, though a real gap may also be wider."]}, "run_times": {"this_property": ["r²SCAN+rVV10 single point with electric field gradients (16 atoms, 256 k-points, spin-polarised): 2.2 min on 16 vCPUs (AMD EPYC).", "r²SCAN+rVV10 single point (16 atoms, 256 k-points, spin-polarised): 2.7 min on 16 vCPUs (AMD EPYC).", "Together these used 77 vCPU-minutes."]}}